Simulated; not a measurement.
{"formula": "Ba2YInTe5", "space_group": "Cmc2_1", "property": "each d shell's own U and V, and the gap and moments with them", "method": {"name": "linear response for U and V in r²SCAN, starting from the crystal as relaxed in r²SCAN+rVV10", "program": "dft", "settings": {"element": "Y"}, "run_in": "r²SCAN+U+V", "as_run": ["The DFT code calculated U and V by linear response in r²SCAN, without spin and with no atom moved, and repeated that until they were self-consistent."], "by_quantity": ["band gap: r²SCAN with its own U and V"], "in_general": "U, the repulsion within a d shell, and V, that with the ligands' p shells, come from their occupations' response to shifted levels, self-consistently in r²SCAN, on the ground state's structure and magnetic order. A U belongs to its functional and orbitals, here the 2+ ions'. Gaps missed measured ones by 0.4 eV on average in chlorides, bromides and chalcogenides, and 1 in oxides. MnF₂'s is over 3 eV too narrow. The DFT code calculates the states, their responses and each U and V. Our own scripts take means, gaps and orbitals' shares from its outputs, and the middle of any V that it gives only as a range.", "caveats": ["U and V are calculated, but the orbitals on which they act were chosen here partly for giving gaps nearer to some measured ones, perhaps including this crystal's."]}, "notes": ["The DFT code calculated U and V by linear response in r²SCAN, without spin and with no atom moved, and repeated that until they were self-consistent."], "values": {"mean_U_by_linear_response_in_r²SCAN_in_eV": 2.51, "mean_V_to_the_ligands_by_linear_response_in_r²SCAN_in_eV": 0.27, "band_gap_by_r²SCAN+U+V_in_eV": 1.09, "band_gap_by_r²SCAN+U_with_its_own_U_and_no_V_in_eV": 1.08, "largest_moment_of_an_atom_by_r²SCAN+U+V_in_μB": 0}, "structure": {"cell": {"a": 4.545, "b": 20.228, "c": 14.189}, "sites": [["Ba", "4a", 0, 0.1191, 0], ["Ba", "4a", 0, 0.1304, 0.3663], ["Y", "4a", 0, 0.2088, 0.6642], ["In", "4a", 0, 0.444, 0.249], ["Te", "4a", 0, 0.049, 0.6316], ["Te", "4a", 0, 0.2922, 0.0207], ["Te", "4a", 0, 0.3097, 0.3174], ["Te", "4a", 0, 0.3563, 0.681], ["Te", "4a", 0, 0.4956, 0.921]], "relaxed_in": "r²SCAN+rVV10", "starting_structure": "a measured one from the Crystallography Open Database"}, "notes_on_the_results": {"notes": ["U: Y 2.51 eV. V: Y–Te 0.36 eV at 2.99 Å and 0.15 eV at 3.27 Å, with 0.22 to 0.33 eV at lengths between.", "Raising the d levels of one Y atom drives electrons out of its shell at 0.305 per eV with the potential held, and at 0.175 once the other electrons have responded. U is roughly the difference of those two rates' reciprocals.", "Occupations of the natural d orbitals, out of 1: Y, 1.24 electrons, 0.21 × 2, 0.06 × 3 of each spin.", "Band gap: U and V give 1.09 eV, the same U alone gives 1.08 eV, and plain r²SCAN gives 1.07 eV.", "Within 0.3 eV of the k-mesh's band edges, the valence band is 94% Te p, and the conduction band 36% Te p and 63% other orbitals. Here d is counted on the 2+ ions' orbitals, and the other orbitals are all the rest, such as s bands and the other cations' empty shells."]}, "run_times": {"this_calculation": ["r²SCAN+U+V self-consistent Hubbard parameters by DFPT with ground states and bands (18 atoms, 3 k-points, 3-point q-mesh): 3.4 min on 32 vCPUs (AMD EPYC)."]}}